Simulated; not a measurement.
{"formula": "TaNbB", "space_group": "Cmcm", "property": "surface energy and work function", "of": {"face": "(0 0 1)", "termination": "TaNbB, with TaNbB at 1.59 Å beneath it as cut"}, "method": {"name": "r²SCAN on a slab", "program": "dft", "known_error": "In our r²SCAN tests, work functions were 0.2 eV too low on average and up to 0.7 (37 faces of 16 crystals), and five elements' mean surface energies within 21% of measurement; compounds' are untested."}, "notes": ["The surface stress is rough: in our test on one face of a metal, it went from 0.8 to 1.9 N/m with the mesh and the thickness.", "The slab is bare and stoichiometric. A learned potential (PET-OMat) chose its cut and starting positions, from which r²SCAN relaxed it. A reconstruction may have been missed, and no other thickness was tried.", "The values leave out spin–orbit coupling."], "structure": {"cell": {"a": 3.302, "b": 15.577, "c": 3.191}, "sites": [["Ta", "4c", 0, 0.1972, 0.25], ["Nb", "4c", 0, 0.4173, 0.25], ["B", "4c", 0, 0.0325, 0.25]], "relaxed_in": "r²SCAN", "starting_structure": "a calculated one from the Open Quantum Materials Database", "slab": {"atoms": 30, "thickness_A": 16.0, "surface_cell": {"a": 3.3, "b": 7.96, "gamma": 78.0}}}, "values": {"surface_energy_J_per_m2": 3.1, "work_function_eV": 3.63, "tensile_surface_stress_averaged_over_directions_N_per_m": 3.3, "outer_atoms_move_out_from_slab_middle_A": {"Ta": -0.09, "Nb": -0.09, "B": -0.19}}, "ground_state": {"method": "r²SCAN", "program": "dft", "energy_above_hull_meV_per_atom": 34, "magnetic_order": "none"}, "notes_on_the_results": {"notes": ["The cut breaks 15.6 Nb–B (2.43 Å), 15.6 Ta–Nb (2.91 Å), 15.6 Ta–Ta (2.82 to 3.19 Å), 11.7 Nb–Nb (3.03 to 3.19 Å) and 3.9 B–B (1.89 Å) bonds per nm², for the two new faces together."]}, "run_times": {"this_property": ["The learned potential PET-OMat, first guess at the structure, which DFT may not use (6 atoms): 7 s on 4 vCPUs (Intel Xeon).", "The learned potential PET-OMat, screening and relaxations of candidate slabs, 4 runs (at most 112 atoms): from 26 s (1 face) to 2.2 min (14 faces) on 16 vCPUs, summing to 3.8 min.", "r²SCAN relaxation in a fixed cell, 3 runs (cell with vacuum): from 17 s (12 atoms, 132 k-points, 5 steps) to 82 s (30 atoms, 60 k-points, 6 steps) on 16 vCPUs (Intel Xeon), summing to 3.0 min.", "r²SCAN single point, 6 runs: from 15 s (6 atoms, 2,499 k-points) to 84 s (30 atoms, 119 k-points, cell with vacuum) on 16 vCPUs (Intel Xeon), summing to 3.9 min.", "Together these used 2.8 vCPU-hours.", "These runs were for 3 cuts of its faces together."]}}